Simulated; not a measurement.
{"formula": "Na6Br5Cl", "space_group": "C2/m", "property": "spin–orbit splittings at the band edges", "method": {"name": "r²SCAN with spin–orbit coupling", "program": "dft", "known_error": "In our tests on 11 semiconductors with no atom heavier than tellurium, r²SCAN's split-off energies were typically 5% under the measured ones (in Carrier and Wei, arXiv:cond-mat/0403409), while its gaps are usually too narrow, and its spin splittings have had only one test against measurement (Sakano et al., arXiv:1205.3005)."}, "notes": ["The bands, and so the gap, were made self-consistent with spin–orbit coupling, with no atom moved.", "The crystal has an inversion, which with time reversal keeps every level twofold, so no band's spins are split.", "The remaining notes are on the crystal's structure and ground state.", "The gap of a halide in r²SCAN+rVV10 is typically 25 to 35% too narrow, by our tests."], "values": {"r²SCAN_gap_without_the_coupling_eV": 5.12, "r²SCAN_gap_with_the_coupling_eV": 4.97, "valence_top_at": "Γ", "conduction_bottom_at": "Γ", "valence_spin_splitting_meV": 0, "valence_spin_splitting_coefficient_α_eV_Å": 0, "conduction_spin_splitting_meV": 0, "conduction_spin_splitting_coefficient_α_eV_Å": 0}, "structure": {"cell": {"a": 7.16, "b": 12.399, "c": 7.158, "beta": 109.49}, "sites": [["Na", "4i", 0.2578, 0, 0.7448], ["Na", "8j", 0.2438, 0.338, 0.7455], ["Br", "2a", 0, 0, 0], ["Br", "4g", 0, 0.3324, 0], ["Br", "4h", 0, 0.1667, 0.5], ["Cl", "2d", 0, 0.5, 0.5]], "relaxed_in": "r²SCAN+rVV10", "starting_structure": "a calculated one from the Alexandria database"}, "ground_state": {"method": "r²SCAN+rVV10", "program": "dft", "energy_above_hull_meV_per_atom": 4, "magnetic_order": "none"}, "notes_on_the_results": {"notes": ["Without the coupling, the valence edge at Γ has three levels within 28 meV. With it, the second pair of levels there lies 29 meV lower than the first, and the third 428 meV lower. The closest fit to one threefold level has a split-off energy of 413 meV. That doesn't count as a value, since without the coupling another level lies 382 meV lower, and the coupling here may be strong enough to mingle the two.", "Without the coupling, the conduction edge isn't a threefold level that lies clear of the other bands, so it gets no split-off energy."]}, "run_times": {"this_property": ["r²SCAN single point, 2 runs (12 atoms): 9 s (36 k-points) and 16 s (135 k-points) on 4 vCPUs (Intel Xeon).", "r²SCAN single point with band energies (12 atoms, 36 k-points, bands at 83 k-points): 7 s on 16 vCPUs (AMD EPYC).", "r²SCAN single point with band energies (12 atoms, 36 k-points, bands at 11 k-points): 11 s on 4 vCPUs (Intel Xeon).", "r²SCAN+SOC single point with band energies (12 atoms, 36 k-points, with a search for the band edges over many further k-points): 14 s on 16 vCPUs (Intel Xeon).", "Together these used 8.0 vCPU-minutes."]}}